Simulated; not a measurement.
{"formula": "Sr4Fe2WMoO12", "space_group": "P-1", "property": "electronic permittivity and Born charges", "method": {"name": "HSE06 perturbation theory, with the ions held, on the structure from r²SCAN+U (U = 2.5 eV on Fe, 3 eV on W and 2.7 eV on Mo), in its magnetic order", "program": "dft", "known_error": "In our tests of HSE06 on 15 magnetic insulators, beside four in which it gave no value or didn't finish, the electronic permittivity was typically 6% from the measured one, and no crystal's mean error was much over 10%, except in two compounds of Eu, whose values were 20 and 51% too high, but no tested crystal had a moment on a 4d or 5d metal."}, "notes": ["The indices and the reflectance, at normal incidence, hold well below the gap and above the vibrations, and the polarisability is by Clausius and Mossotti's relation. A single permittivity is a mean over directions, and the single index and the reflectance follow from the mean electronic permittivity. The principal indices are listed lowest first, and the birefringence is their spread.", "Tensors have x along a and y in the plane of a and b, and a Born tensor is that of the atom at its site's listed position, with a row for each direction of the field. An element's sites are numbered in the structure's order.", "The structure's stability wasn't tested in HSE06.", "The values leave out spin–orbit coupling.", "The remaining notes are on the crystal's structure and ground state.", "The gap in r²SCAN+U may be too narrow, but a U on Mo or W can also open a gap in a crystal that is really a metal.", "r²SCAN+U can choose the wrong magnetic order, or give one to a crystal that really has none."], "caution": "Some of these results are doubtful; see the notes after them.", "structure": {"cell": {"a": 5.577, "b": 5.627, "c": 9.659, "alpha": 89.69, "beta": 73.44, "gamma": 60.22}, "sites": [["Sr", "2i", 0.2462, 0.3732, 0.1329], ["Sr", "2i", 0.2526, 0.8708, 0.6183], ["Fe", "2i", 0.494, 0.7553, 0.2572], ["W", "1a", 0, 0, 0], ["Mo", "1g", 0, 0.5, 0.5], ["O", "2i", 0.2436, 0.326, 0.628], ["O", "2i", 0.2444, 0.8263, 0.119], ["O", "2i", 0.2129, 0.655, 0.8678], ["O", "2i", 0.22, 0.1288, 0.361], ["O", "2i", 0.2678, 0.1097, 0.8936], ["O", "2i", 0.2885, 0.5931, 0.3829]], "relaxed_in": "r²SCAN+U (U = 2.5 eV on Fe, 3 eV on W and 2.7 eV on Mo)", "starting_structure": "a calculated one from the Materials Project"}, "values": {"electronic_permittivity": 6.79, "refractive_index": 2.61, "principal_refractive_indices": [2.434, 2.626, 2.75], "birefringence": 0.316, "reflectance_below_the_gap": 0.198, "electronic_polarisability_Å3_per_formula_unit": 39.1, "electronic_permittivity_tensor": [[7.24, 0.34, -0.08], [0.34, 7.2, 0.1], [-0.08, 0.1, 5.94]], "born_charges_e": [{"site": "Sr1", "mean": 2.64, "tensor": [[2.54, -0.05, -0.01], [0.13, 2.67, -0.01], [-0.01, 0, 2.72]]}, {"site": "Sr2", "mean": 2.47, "tensor": [[2.57, 0.08, 0.08], [0.06, 2.49, 0.1], [-0.03, -0.02, 2.34]]}, {"site": "Fe", "mean": 5.2, "tensor": [[5.45, 0.57, -0.12], [-0.41, 5.71, -0.42], [0.05, -0.04, 4.43]]}, {"site": "W", "mean": 8.58, "tensor": [[8.28, -0.11, 0.01], [0.07, 7.71, 0.24], [-0.19, -0.3, 9.75]]}, {"site": "Mo", "mean": 3.93, "tensor": [[5.0, -0.19, 0.21], [-0.13, 3.63, -1.14], [-0.1, -0.72, 3.15]]}, {"site": "O1", "mean": -2.59, "tensor": [[-3.39, 0.69, -1.2], [1.06, -2.18, 0.99], [-0.58, 0.42, -2.2]]}, {"site": "O2", "mean": -2.94, "tensor": [[-3.08, 0.92, -1.18], [0.86, -2.52, 0.81], [-1.54, 1.2, -3.24]]}, {"site": "O3", "mean": -2.98, "tensor": [[-1.93, -0.12, -0.07], [-0.13, -3.59, -1.4], [-0.12, -1.9, -3.42]]}, {"site": "O4", "mean": -2.45, "tensor": [[-1.76, -0.17, -0.05], [0.16, -3.64, -1.07], [-0.04, -0.45, -1.95]]}, {"site": "O5", "mean": -2.97, "tensor": [[-3.62, -0.91, 1.27], [-0.75, -2.14, 0.54], [1.74, 0.86, -3.14]]}, {"site": "O6", "mean": -2.63, "tensor": [[-3.42, -0.87, 1.18], [-0.94, -2.48, 0.91], [0.68, 0.44, -2.0]]}]}, "ground_state": {"method": "r²SCAN+U", "program": "dft", "energy_above_hull_meV_per_atom": 1, "magnetic_order": "antiferromagnetic"}, "notes_on_the_results": {"notes": ["Those differ slightly, which adds to the error of any difference between the runs, and can by itself fail a check.", "The field's first k-mesh was too coarse, so HSE06's response is from a finer one.", "Where the gap without exact exchange is narrow or closed, as it is here, HSE06's electronic permittivity can be far off."]}, "run_times": {"this_property": ["HSE06 single point (40 atoms, 16 k-points, spin-polarised): 45 min on 16 vCPUs (Intel Xeon).", "HSE06 DFPT permittivity and Born charges with their ground state (40 atoms, 16 k-points, spin-polarised): 95 min on 32 vCPUs (Intel Xeon).", "PBEsol+U single point, 5 runs (40 atoms, spin-polarised): from 17 s (24 k-points) to 66 s (84 k-points) on 16 vCPUs, summing to 3.0 min.", "PBEsol+U search for the lowest filling of the orbitals (40 atoms, 9 k-points, spin-polarised, light settings): 4.7 min on 4 vCPUs (Intel Xeon).", "PBEsol+U single point with band energies, 2 runs (40 atoms, 84 k-points, spin-polarised): 2.4 min (bands at 59 k-points) and 3.9 min (bands at 163 k-points) on 16 vCPUs (Intel Xeon).", "HSE06 DFPT permittivity and Born charges with their ground state (40 atoms, 72 k-points, further k-points of its own for the field's response, spin-polarised): 5.0 h on 32 vCPUs (Intel Xeon).", "Together these used 225 vCPU-hours."]}}